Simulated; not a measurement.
{"formula": "Ta2GaC", "space_group": "P6_3/mmc", "property": "electron–phonon coupling and superconductivity", "method": {"name": "Harmonic phonons and their coupling to the electrons by linear response in r²SCAN, without spin–orbit coupling, and then the isotropic Eliashberg equations, with an assumed μ* of 0.13, the conventional value (arXiv:cond-mat/9604124), which we take at the phonons' root mean square energy", "program": "dft", "known_error": "In our tests on 39 superconductors it gave 0.3 to 5.5 times the measured transition temperature, and typically 1.3 times, on 20 its λ was typically 1.5 times the value inferred from experiment, and a few metals that hardly superconduct, or don't, got transitions of up to 12 K."}, "notes": ["The mesh of phonons stands for a supercell 12 Å wide. The electrons' smearing of 0.4 eV, with which the phonons were calculated, can hide a weak charge-density wave. For the sums over the Fermi surface, the phonons and their coupling were interpolated onto a much denser mesh.", "Spin–orbit coupling is left out, which may matter with Ta.", "Our own script gets the gap at 0 K, which is Δ and not 2Δ, from the isotropic transition by Mitrović's fit, the coherence length from that gap, and the penetration depth from λ and the plasma energy, as means over directions for a crystal without defects."], "caution": "Some of these results are doubtful; see the notes after them.", "values": {"electron_phonon_coupling_lambda": 0.44, "lambda_by_the_element_that_moves": {"Ta": 0.28, "Ga": 0.11, "C": 0.06}, "three_lowest_branches_share_of_lambda_percent": 19, "most_strongly_coupled_share_of_the_zone_that_gives_half_of_lambda_percent": 38, "superconducting_temperature_K": 0.69, "superconducting_temperature_at_other_mu_star_K": {"0.10": 1.3, "0.16": 0.31}, "superconducting_temperature_anisotropic_K": 0.74, "superconducting_temperature_by_mcmillans_formula_K": 0.8, "superconducting_temperature_by_allen_and_dynes_formula_K": 0.81, "superconducting_gap_meV": 0.1, "london_penetration_depth_nm": 47, "coherence_length_nm": 820, "sommerfeld_coefficient_with_phonon_enhancement_mJ_per_K2_per_mol_of_formula_units": 5.3, "states_of_both_spins_at_fermi_level_per_eV_per_atom": 0.39, "plasma_energy_eV": 5.0, "root_mean_square_fermi_speed_1e6_m_per_s": 0.59, "coupling_weighted_logarithmic_mean_phonon_energy_meV": 19, "coupling_weighted_root_mean_square_phonon_energy_meV": 33, "lambda_times_mean_square_phonon_energy_meV2": 480, "phonon_energy_below_which_half_of_lambda_lies_meV": 17, "highest_phonon_energy_meV": 84}, "structure": {"cell": {"a": 3.105, "c": 13.572}, "sites": [["Ta", "4f", "1/3", "2/3", 0.5909], ["Ga", "2c", "1/3", "2/3", 0.25], ["C", "2a", 0, 0, 0]], "relaxed_in": "r²SCAN", "starting_structure": "a calculated one from the Materials Project"}, "ground_state": {"method": "r²SCAN", "program": "dft", "energy_above_hull_meV_per_atom": 0, "magnetic_order": "none"}, "notes_on_the_results": {"notes": ["The anisotropic transition temperature is from equations that let the gap vary over the Fermi surface, and follow the density of states away from the Fermi level. At a quarter of that temperature, the middle 90% of the states at the Fermi level have gaps of 0.091 to 0.138 meV, a spread of 42% of their mean. With a transition under 1 K, that spread is unsure, and isn't among the values.", "With an eighth of the points on the mesh for the Fermi surface, λ comes out within 1%, and the transition within 0.1 K. The full mesh's density of states is within 3% of the converged one. The phonons' own mesh wasn't refined. At q = (0, 0, 0.5) and q = (0.5, 0, 0.5) in the reciprocal axes of the cell that is given, where a distortion would double the primitive cell, the phonons are merely interpolated, so an instability there could be missed."]}, "run_times": {"this_property": ["r²SCAN single point, 2 runs (8 atoms): 6 s (128 k-points) and 11 s (1,024 k-points) on 4 vCPUs (AMD EPYC).", "r²SCAN relaxation (8 atoms, 432 k-points, 3 steps): 11 s on 4 vCPUs (AMD EPYC).", "r²SCAN DFPT electron–phonon coupling with its ground state, Boltzmann resistivity and Eliashberg equations (8 atoms, 432 k-points, 16-point q-mesh, 8,192-point fine k- and q-mesh): 32 min on 60 vCPUs (Intel Xeon).", "Together these used 33 vCPU-hours."]}}